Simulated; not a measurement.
{"formula": "Sc6Se5S", "space_group": "C2/m", "property": "surface energy and work function", "of": {"face": "(0 1 0)", "termination": "2 Se, with 2 Sc at 0.22 Å beneath it as cut"}, "method": {"name": "r²SCAN on a slab", "program": "dft", "known_error": "In our r²SCAN tests, work functions were 0.2 eV too low on average and up to 0.7 (37 faces of 16 crystals), and five elements' mean surface energies within 21% of measurement; compounds' are untested."}, "notes": ["The surface stress is rough: in our test on one face of a metal, it went from 0.8 to 1.9 N/m with the mesh and the thickness.", "The cut breaks 19.2 Sc–Se (2.75 to 2.93 Å) bonds per nm², for the two new faces together.", "The slab is bare and stoichiometric. A learned potential (PET-OMat) chose its cut and starting positions, from which r²SCAN relaxed it. A reconstruction may have been missed, and no other thickness was tried."], "structure": {"cell": {"a": 6.66, "b": 11.541, "c": 6.645, "beta": 109.28}, "sites": [["Sc", "4i", 0.2768, 0, 0.7315], ["Sc", "8j", 0.2259, 0.3499, 0.729], ["Se", "2a", 0, 0, 0], ["Se", "4g", 0, 0.3277, 0], ["Se", "4h", 0, 0.166, 0.5], ["S", "2d", 0, 0.5, 0.5]], "relaxed_in": "r²SCAN", "starting_structure": "a calculated one from the Alexandria database", "slab": {"atoms": 24, "thickness_A": 11.5, "surface_cell": {"a": 6.64, "b": 6.66, "gamma": 109.3}}}, "values": {"surface_energy_J_per_m2": 0.84, "work_function_eV": 2.99, "tensile_surface_stress_averaged_over_directions_N_per_m": 1.4, "outer_atoms_move_out_from_slab_middle_A": {"Se": 0.08}}, "ground_state": {"method": "r²SCAN", "program": "dft", "energy_above_hull_meV_per_atom": 14, "magnetic_order": "none"}, "run_times": {"this_property": ["The learned potential PET-OMat, first guess at the structure, which DFT may not use (12 atoms): 7 s on 4 vCPUs (Intel Xeon).", "The learned potential PET-OMat, screening and relaxations of candidate slabs, 3 runs (at most 112 atoms): from 39 s (1 face) to 4.7 min (17 faces) on 16 vCPUs (AMD EPYC), summing to 6.2 min.", "r²SCAN relaxation in a fixed cell, 2 runs (cell with vacuum): 25 s (24 atoms, 36 k-points, 4 steps) and 28 s (48 atoms, 20 k-points, 5 steps) on 16 vCPUs (AMD EPYC).", "r²SCAN relaxation in a fixed cell (48 atoms, 20 k-points, cell with vacuum, 4 steps): 5 s on one H100 GPU.", "r²SCAN single point, 2 runs: 5.3 min (12 atoms, 840 k-points) and 12 min (48 atoms, 40 k-points, cell with vacuum) on 4 vCPUs.", "r²SCAN single point (12 atoms, 960 k-points): 4 s on one H100 GPU.", "r²SCAN single point, 3 runs: from 31 s (24 atoms, 81 k-points, cell with vacuum) to 70 s (48 atoms, 35 k-points, cell with vacuum) on 16 vCPUs (AMD EPYC), summing to 2.4 min.", "Together these used 3.7 vCPU-hours and 9 s of an H100.", "These runs were for 3 cuts of its faces together."]}}